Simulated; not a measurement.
{"property": "adsorption energy", "adsorbate": "SiMe3(NMe2)", "adsorbate_name": "(dimethylamino)trimethylsilane", "adsorbate_formula": "C5H15NSi", "surface": "bare amorphous Al₂O₃", "series": ["Adsorption of SiMe3(NMe2) on bare Al₂O₃, changing its form and face", "Adsorption of SiMe3(NMe2) on amorphous Al₂O₃, changing how the surface is ended"], "definition": "The energy of the slab with one adsorbate, less those of the relaxed clean slab and the free adsorbate, so that a negative one means binding. It has no zero-point, thermal or spin–orbit term.", "method": "Plane-wave PAW DFT, with a dipole correction and Gaussian smearing of 0.01 eV, extrapolated to none. r²SCAN+rVV10 relaxed the slabs at a cutoff of 570 eV with the Γ point. rev-vdW-DF2, RPBE-D3, HSE06-D3 and ωB97M-V are self-consistent single points on those structures, at 510 eV (570 for ωB97M-V). D3 is the dftd3 library's, with zero damping for RPBE and Becke–Johnson damping for HSE06. The free adsorbate is in a box, at Γ, relaxed from a conformer that the learned potential OrbMol chose. The DFT code's cutoffs are the middle of a smooth edge, and its single points have its search for lower electronic states. The slab's runs have no spin, and that with the adsorbate was tested for a magnetic state.", "slab": "The slab was cut from a glass that the learned potential PET-MAD-S 1.6 quenched from the melt, and that r²SCAN+rVV10 relaxed to zero stress. Its lower part is held, and carries three split water molecules. That potential placed the water, and annealed the slab, and r²SCAN+rVV10 then chose among several forms. Its cell has 36 Al, 57 O and 6 H, and one adsorbate on one side, which is 0.90 per nm².", "search": "The learned potential PET-MAD with D3 and another learned potential proposed poses from 240 starts and 48 further moves. DFT took a few steps in 12 trials, and went on to relax 5. The search was for the whole molecule, and didn't look for its reactions, whose products may lie much lower. Starts were put in contact, so a barrier may lie between the gas and a structure here.", "known_errors": "Against 25 measured energies of small molecules on bare MgO, TiO₂ and ZnO, r²SCAN+rVV10 passed our check. It missed them by 0.12 eV on average (20% of their mean), always binding too strongly, and changes between like cases by 0.08 eV (23%). The other methods' errors in the energies were 9% in rev-vdW-DF2, 17% in RPBE-D3, 24% in HSE06-D3 and 19% in ωB97M-V. None of those adsorbates had Si, so this case counts as unchecked. In 76 adsorptions of molecules on silicon and, less often, its oxide and nitride, mostly weak ones, the mean differences from our values corrected to CCSD(T) were 8% (0.05 eV) for r²SCAN+rVV10, 10% for rev-vdW-DF2, 12% for ωB97M-V, 15% for RPBE-D3 and 17% for HSE06-D3. In 70 random cases, two searches that were at least as thorough as this one differed by over 0.05 eV in five (by up to 1.2 eV, or about 50%), and in a sixth only one of them found a minimum with the molecule whole. So a lower structure is missed in a few per cent or more. In 25 cases, 1.3 to 2 times the area moved the energy by 0.02 eV on average (1%), and 0.19 at most. In 27 cases on nine crystalline faces, a slab half as thick again moved it by 0.01 eV on average (1%) and 0.08 at most, but on rutile TiO₂(110) the thickness moved it by up to 0.3 eV (12%). ", "notes": ["This is one patch of 1.1 nm² of one glass, whose sites differ from each other and from other patches'."], "adsorption_energy_eV": {"r²SCAN+rVV10": -1.95, "rev-vdW-DF2": -1.76, "RPBE-D3": -1.76, "HSE06-D3": -1.98, "ωB97M-V": -1.99}, "agreement": "The 5 functionals agree on the sign. They span 0.23 eV, or 12% of r²SCAN+rVV10's value.", "lower_product_from_another_start": {"about": "So in r²SCAN+rVV10 the whole adsorbate is at best metastable. The barrier to this wasn't calculated and may be high, and other products may lie lower.", "binding": "It is split into C4H12NSi (bonded to the surface's Al and O) and CH3 (bonded to the surface's Al). Within the adsorbate 1 Si–C bond opened.", "energy_from_the_same_zero_eV": {"r²SCAN+rVV10": -2.56, "rev-vdW-DF2": -2.3, "RPBE-D3": -2.29, "HSE06-D3": -2.64, "ωB97M-V": -2.65}}, "log10_of_the_desorption_rate_per_s": {"about": "Only an estimate, which takes the binding energy for the barrier. Its prefactor of 1e16 per second is assumed, and could be off by two or three powers of ten. Each 0.1 eV of error in the energy is about another, and r²SCAN+rVV10 mostly binds too strongly, so the true rate is probably higher, and may lie outside the range. A reaction may come first.", "150 °C": {"r²SCAN+rVV10": -7, "range_over_the_functionals": [-8, -5]}, "300 °C": {"r²SCAN+rVV10": -1, "range_over_the_functionals": [-1, 1]}}, "in_r²SCAN+rVV10": {"geometry": {"about": "A bond here is a distance within 0.4 Å of the sum of two covalent radii, or 0.3 Å with H.", "binding": "Its N is bonded to 1 Al of the surface.", "bonds_to_the_surface": {"adsorbate N (which had bonds to 2 C and 1 Si) to surface Al (which had bonds to 3 O)": {"ang": [2.01], "bond_index_ICOBI": [0.42]}}, "height_of_its_lowest_C_over_the_outermost_O_ang": 1.68, "its_most_changed_bonds_free_and_adsorbed_ang": {"Si–N": [[1.735, 1.834]], "C–N": [[1.449, 1.491], [1.449, 1.486]], "Si–C": [[1.869, 1.856], [1.869, 1.858], [1.877, 1.87]]}, "angles_free_and_adsorbed_deg": {"at its bonded N": [[111.6, 120.0, 120.1], [108.1, 110.8, 111.7]]}, "largest_move_in_the_slab_but_for_H_ang": {"Al": 0.4}, "shortest_distance_to_its_periodic_images_ang": 5.56}, "parts_of_the_energy_eV": {"straining_the_slab": 0.44, "straining_the_adsorbate": 0.25, "between_its_periodic_images_without_the_slab": 0.0, "joining_the_two_in_those_shapes": -2.64}, "rVV10's_term_within_the_whole_eV": -0.39, "bader_charges_e": {"net_on_the_adsorbate's_atoms": 0.01, "at_its_closest_bonds_before_and_after": {"adsorbate N (which had bonds to 2 C and 1 Si)": [-1.51, -1.58], "surface Al (which had bonds to 3 O)": [2.54, 2.56]}}, "dipole_of_the_free_adsorbate_debye": 0.21, "shift_of_the_vacuum_level_on_adsorption_eV": -1.37, "structure": {"about": "In Å, from the slab's nearest atom, with z along the outward normal.", "cell_ang": [[10.363, 0.0, 0.0], [-0.074, 10.699, 0.0], [0.0, 0.0, 31.0]], "adsorbate": ["Si 0.70 1.04 2.85", "C 2.35 1.87 2.60", "H 2.47 2.23 1.58", "H 2.39 2.74 3.26", "H 3.20 1.23 2.86", "C -0.70 2.14 2.34", "H -0.82 2.94 3.07", "H -1.65 1.60 2.27", "H -0.51 2.60 1.37", "C 0.54 0.53 4.64", "H -0.45 0.15 4.89", "H 0.72 1.41 5.27", "H 1.28 -0.22 4.93", "C 1.92 -1.20 1.81", "N 0.61 -0.49 1.85", "C -0.41 -1.43 2.41", "H 2.66 -0.58 1.31", "H 1.81 -2.14 1.25", "H 2.26 -1.44 2.82", "H -1.35 -0.91 2.54", "H -0.06 -1.84 3.36", "H -0.58 -2.24 1.70"], "nearest_atoms_of_the_slab": ["Al 0.00 0.00 0.00", "O 3.43 -0.17 -1.05", "O -1.78 -2.63 -0.52", "O -1.69 -0.05 0.12", "O 1.07 1.27 -0.44", "O 2.85 -3.01 -1.08", "O 0.61 -1.30 -1.09", "O 3.33 3.03 -0.96", "Al 2.58 1.49 -1.21", "Al 2.28 -1.49 -1.56", "O -1.87 4.81 -0.76", "Al -2.73 -1.11 -0.81", "Al -1.74 -4.23 -1.09", "Al 5.02 -0.81 -1.59", "Al -0.57 -2.21 -2.05", "O -1.93 2.20 -2.18", "O -0.10 -3.98 -1.76"]}}, "orbital_levels_from_the_vacuum_eV": {"about": "A thin slab's edges differ from a thick crystal's, and may be those of either face. An empty level within 1.2 eV of the vacuum is left out.", "r²SCAN+rVV10": {"clean_slab_over_the_whole_zone": {"highest_filled": -7.2, "lowest_empty": -2.87}, "free_adsorbate": {"highest_filled": -4.97}, "with_the_adsorbate_on_the_mesh": {"highest_filled": -5.62, "lowest_empty": -1.52, "shares_of_those_on_the_adsorbate": [0.04, 0.03]}}, "HSE06": {"clean_slab_over_the_whole_zone": {"highest_filled": -8.03, "lowest_empty": -2.64}, "free_adsorbate": {"highest_filled": -5.67}, "with_the_adsorbate_on_the_mesh": {"highest_filled": -6.43, "lowest_empty": -1.29, "shares_of_those_on_the_adsorbate": [0.05, 0.05]}}}, "runs_below": "They are those on the slab with its adsorbate, and any that ran out of memory. The references' had like inputs, and are left out with their warnings. The first steps were stopped after six on purpose, which the DFT code can call a failure.", "run_times": ["relaxations with a learned potential, and not DFT (121 atoms): 47 s on one shared H100.", "search for poses with the learned potential PET-MAD-S 1.6.0 and D3 (121 atoms): 1,274 s on 16 vCPUs (Intel Xeon).", "r²SCAN+rVV10 first steps from several poses in the DFT code, 4 runs (121 atoms): 167 to 363 s each on 8 vCPUs (AMD EPYC, Intel Xeon).", "r²SCAN+rVV10 relaxation, 5 runs (121 atoms): 115 to 556 s each on 8 vCPUs (Intel Xeon).", "r²SCAN+rVV10 single point, 3 runs (121 atoms): 76 to 160 s each on 8 vCPUs (AMD EPYC).", "rev-vdW-DF2 and RPBE single points, 2 runs (121 atoms): 38 to 70 s each on 8 vCPUs (AMD EPYC, Intel Xeon).", "HSE06 single point, 2 runs (121 atoms): 465 to 925 s each on 8 vCPUs (Intel Xeon).", "ωB97M-V single point, 2 runs (121 atoms): 494 to 559 s each on 8 vCPUs (AMD EPYC)."]}